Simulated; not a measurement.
{"formula": "VCo6Zn5", "space_group": "Cmmm", "property": "relaxed structure and formation energy", "method": {"name": "r²SCAN", "program": "dft", "known_error": "On magnetic metals in our tests, it missed measured formation enthalpies by 0.08 eV per atom and volumes by 2% on average. Its competing phases and elements may have used any of our builds. Put on one zero, their energies agreed within 0.13 meV per atom in nine of ten, but about one magnetic run in fifty ended in another state."}, "notes": ["A learned potential took the relaxation's first steps, and DFT finished it. No distortion of lower symmetry was looked for, except any that an order of spins or orbitals brings, so the crystal may be unstable against one.", "The hull is built from a list of measured and predicted phases of these elements, in the same method. Most of those were relaxed by a learned potential and then loosely by DFT, which in a few left the potential's cell as it was.", "In our tests the cohesive energies of 22 transition metals missed by 0.4 eV per atom on average, and a compound carries its elements' errors in proportion.", "The states at the Fermi level are averaged over about 0.1 eV.", "A label such as Co1 counts that element's sites, in the structure's order.", "The formation energy is relative to bcc V, ferromagnetic fcc Co (lower in r²SCAN than its usual form) and hcp Zn.", "Our list of phases has no other structure of this formula, so none was compared.", "r²SCAN puts the magnetic metals Cr, Fe and Co too low in energy beside many of their compounds, so one that has been made can seem unstable, most of all where that element is among its competing phases. In our tests, the formation energies of CoSb, Co₂P, Zr₂Co, HfCo₂, FeGe, FeSi and Cr₃Si lay about 0.1 to 0.2 eV per atom above measured ones, but those of Pt's alloys with Cr or Fe (CrPt₃, FePt, FePt₃ and Fe₃Pt) lay about as far below.", "r²SCAN can give a metal moments that are too large, or that the real one lacks, and can choose the wrong order."], "values": {"formation_energy_eV_per_atom": 0.01, "energy_above_hull_meV_per_atom": 100, "cohesive_energy_eV_per_atom": 3.36, "band_gap_eV": 0.0, "states_at_fermi_level_per_eV_per_atom": 0.47, "unenhanced_sommerfeld_coefficient_mJ_per_K2_per_mol_of_atoms": 1.12, "density_g_per_cm3": 8.62, "volume_Å3_per_atom": 11.74, "magnetic_order": "antiferromagnetic", "kind_of_order_is_decided_in_this_method": true, "net_moment_μB_per_formula_unit": 0.0, "dimensions_of_bonding": 3, "is_polar": false, "nearest_neighbours_Å": {"V–Co": 2.45, "Co–Zn": 2.46}, "neighbours": {"V": "8 Co at 2.45 Å and 6 Zn (2 at 2.84 and 4 at 2.88 Å)", "Co1": "2 V at 2.45 Å, 6 Zn (2 at 2.46, 2 at 2.49 and 2 at 2.51 Å) and 6 Co (1 at 2.75, 4 at 2.85 and 1 at 2.94 Å)", "Co2": "1 V at 2.45 Å, 7 Zn at 2.46 to 2.53 Å and 6 Co at 2.82 to 2.92 Å", "Zn1": "8 Co (4 at 2.46 and 4 at 2.51 Å), 2 V at 2.84 Å and 4 Zn at 2.86 Å", "Zn2": "8 Co (2 at 2.46, 4 at 2.47 and 2 at 2.50 Å), 4 Zn (2 at 2.84 and 2 at 2.87 Å) and 2 V at 2.88 Å", "Zn3": "8 Co (6 at 2.49 and 2 at 2.53 Å) and 6 Zn (2 at 2.84, 2 at 2.86 and 2 at 2.90 Å)"}, "lowest_mixture_of_other_formulas": [{"formula": "Co2Zn3", "space_group": "P4_132", "share_of_atoms": 0.556, "formation_energy_eV_per_atom": -0.069, "structure_is_from": "our own calculations"}, {"formula": "VCo2Zn", "space_group": "Fm-3m", "share_of_atoms": 0.333, "formation_energy_eV_per_atom": -0.155, "structure_is_from": "the Materials Project"}, {"formula": "Co", "share_of_atoms": 0.111}], "energy_above_that_mixture_meV_per_atom": 100}, "structure": {"cell": {"a": 4.061, "b": 12.199, "c": 5.688}, "sites": [["V", "2a", 0, 0, 0], ["Co", "4l", 0, 0.5, 0.2418], ["Co", "8n", 0, 0.1639, 0.248], ["Zn", "2d", 0, 0, 0.5], ["Zn", "4i", 0, 0.333, 0], ["Zn", "4j", 0, 0.3349, 0.5]], "relaxed_in": "r²SCAN", "before_relaxation": {"source": "a calculated one from the Alexandria database", "space_group": "Cmmm", "cell": {"a": 4.043, "b": 12.123, "c": 5.773}, "sites": [["V", "2a", 0, 0, 0], ["Co", "4l", 0, 0.5, 0.2423], ["Co", "8n", 0, 0.1621, 0.2453], ["Zn", "2d", 0, 0, 0.5], ["Zn", "4i", 0, 0.3315, 0], ["Zn", "4j", 0, 0.3323, 0.5]]}}, "run_times": {"relaxation_and_ground_state": ["The learned potential PET-OMat, first guess at the structure, which DFT may not use (12 atoms): 12 s on 4 vCPUs (AMD EPYC).", "r²SCAN single point, 5 runs (12 atoms, spin-polarised): from 61 s (216 k-points, light settings) to 77 s (270 k-points, light settings) on 4 vCPUs, summing to 5.8 min.", "r²SCAN relaxation, 6 runs (spin-polarised): from 21 s (12 atoms, 270 k-points, 6 steps) to 2.8 min (12 atoms, 270 k-points, 8 steps) on 16 vCPUs, summing to 5.4 min.", "r²SCAN single point, 11 runs (12 atoms): from 13 s (216 k-points, light settings) to 46 s (216 k-points, spin-polarised, light settings) on 4 vCPUs (AMD EPYC), summing to 5.3 min.", "r²SCAN single point, 20 runs (spin-polarised): from 13 s (12 atoms, 216 k-points, light settings) to 68 s (24 atoms, 120 k-points, light settings) on 16 vCPUs, summing to 9.7 min.", "r²SCAN single point with band energies (24 atoms, 324 k-points, bands at 177 k-points, spin-polarised): 2.4 min on 16 vCPUs (Intel Xeon).", "Together these used 5.4 vCPU-hours."]}}